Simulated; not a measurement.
{"formula": "RuTeSe", "space_group": "P2_13", "property": "electric field gradients and quadrupole couplings", "method": {"name": "r²SCAN", "program": "dft", "known_error": "In our tests on 74 crystals, 83 quadrupole couplings of various elements lay typically 10% from the measured ones, and within 25% four times in five, though small ones can be far off."}, "notes": ["The gradients are for atoms at rest. Vzz is the tensor's principal value of largest size. A coupling is the size of eQVzz/h, for the isotope's tabulated quadrupole moment Q (Stone, IAEA, INDC(NDS)-0833, 2021).", "Spin–orbit coupling is left out, which can move the gradients at and beside Te. In our tests it moved some heavy elements' by next to nothing, and Bi's in Bi₂Se₃ by over half."], "caution": "The crystal's structure or ground state is in some doubt; see the notes after the results.", "structure": {"cell": {"a": 6.215}, "sites": [["Ru", "4a", 0.0057, 0.0057, 0.0057], ["Te", "4a", 0.376, 0.376, 0.376], ["Se", "4a", 0.6217, 0.6217, 0.6217]], "relaxed_in": "r²SCAN", "starting_structure": "a calculated one from the Materials Project"}, "values": {"sites": {"Ru": {"Vzz_1e21_V_per_m2": -5.14, "asymmetry": 0.0, "Vzz_axis": "along ⟨111⟩", "isotope": "101Ru", "quadrupole_coupling_size_MHz": 57.2, "highest_NQR_line_MHz": 17.2}, "Te": {"Vzz_1e21_V_per_m2": 47.3, "asymmetry": 0.0}, "Se": {"Vzz_1e21_V_per_m2": 21.0, "asymmetry": 0.0}}}, "ground_state": {"method": "r²SCAN", "program": "dft", "energy_above_hull_meV_per_atom": 16, "magnetic_order": "none"}, "notes_on_the_results": {"notes": ["Among the atoms of Ru, Vzz lies along 4 different directions.", "By Löwdin's projections, Ru's d orbitals hold 7.51 electrons, and dxy + dx²−y² − (dxz + dyz)/2 − dz² is −0.20, with z along the axis of Vzz. These counts move charge from anions to cations, so they compare only between sites with like neighbours, and to about 0.03 electron. A positive imbalance makes Vzz more positive, but uneven p orbitals, which aren't counted, often outweigh it.", "The remaining notes are on the crystal's structure and ground state.", "Without spin–orbit coupling, a narrow gap in r²SCAN of a compound of Sb, Te, Hg or Tl can be too wide as well as too narrow."]}, "run_times": {"this_property": ["r²SCAN single point with electric field gradients (12 atoms, 250 k-points): 17 s on 4 vCPUs (AMD EPYC).", "r²SCAN single point (12 atoms, 250 k-points): 26 s on 4 vCPUs (AMD EPYC).", "Together these used 2.9 vCPU-minutes."]}}